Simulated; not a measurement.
{"property": "capture of carriers at a defect's level", "host": "β-Ga₂O₃", "formula": "Ga2O3", "space_group": "C2/m", "defect": "Na on a site of Ga", "symbol": "Na_Ga", "level": "(+1/0)", "lies_on": "site 2 of Ga's 2 kinds (6 O at a mean 2.00 Å in the crystal)", "series": ["Capture at the levels of Na_Ga in β-Ga₂O₃", "Capture at the (+1/0) level of Na_Ga in β-Ga₂O₃, alone and with a neighbouring defect", "Capture at the (+1/0) level of defects on a site of Ga in β-Ga₂O₃", "Capture at the (+1/0) level of Na on a cation's site, in several hosts"], "method": "Every value is calculated by DFT, and not measured, in our plane-wave PAW DFT code. Each is under its method's name: the screened hybrid HSE06; DD-r²SCAN, which is r²SCAN with a share of 1/ε∞ = 0.265 of unscreened exact exchange; the middle-range hybrid HISS; or plain r²SCAN, whose gap is too narrow. The cell has 170 sites, on r²SCAN's lattice, with one mean-value k-point and smooth cutoffs centred on 510 eV (HSE06 and HISS) and 540 eV (DD-r²SCAN and r²SCAN). Each charge's start came from a search of many sites, shapes and spins in r²SCAN and HSE06. HSE06 relaxed those starts. To find two states that a downhill path joins, one charge's structure is then given the other charge and relaxed. Each method relaxed both states at those spins, and followed each along the line through the minima, with closed shells kept unpolarised. Lower electronic states were searched for at both minima's structures, and not at the other points. The points take a looser SCF tolerance than the default, which moved a test's energy by under 0.2 meV. Where the carrier leaves its orbital on the defect, the difference of the two curves is extended as a straight line. Levels have Kumagai and Oba's correction (Phys. Rev. B 89, 195205), and count from that method's own band edges. The ions beyond the cell are added, as a second vibration that a point charge displaces, to the relaxation energies, Huang–Rhys factors, light, barriers and cross-sections. Cross-sections follow Alkauskas, Yan and Van de Walle (Phys. Rev. B 90, 075202), on each method's anharmonic curves. All take HSE06's electron–phonon coupling with the bands within 26 meV of the edge, uncorrected for the cell's charge, and a point charge's Sommerfeld factor at HSE06's harmonic mean mass. That analysis is by our own code. There is no spin–orbit coupling, dispersion term, vibrational entropy or narrowing of the gap by vibrations.", "lab_check": {"result": "This kind missed most of the marks that were set before it was compared with measurements. Only its levels passed. The figures are HSE06's, mostly for Si, Ge and GaN, and no gate oxide or silicon nitride was checked.", "levels": "Passed in HSE06 and DD-r²SCAN, and missed in the other two. 55 of 57 were found, and missed by 0.13 eV on average (10% of the gap), and by up to 0.67. DD-r²SCAN's missed by 0.13, HISS's by 0.18 and r²SCAN's by 0.28. Differences within a host missed by 0.14 eV, which is 90% of their mean size, though those over 0.2 eV had the right sign in 93% of pairs. The only three in oxides (Ga₂O₃ and ZnO) were all about 0.4 eV too shallow (34 to 71% of their depth). HSE06's gaps of GaN and AlN are 8% too narrow, and the other hybrids' 5 to 16% too wide. Oxides' gaps may be further off.", "relaxation_energies": "Missed. 20 were too large by 0.17 eV on average (53% of the measured mean), as an offset and not a factor, and the other hybrids' were larger still. In GaN about 0.07 eV of that comes from how the measured ones are defined. Changes within a host were good to 28%, and those over 0.1 eV had the right sign in 96% of pairs. Ten phonon energies were 37% too low, largely as they leave out the ions beyond the cell.", "light": "Missed. All 16 energies were too low, by 0.45 eV on average (17%; DD-r²SCAN's missed by 12% and HISS's by 11%) and by up to 1.3 in ZnO, though changes over 0.2 eV within a host all had the right sign. Ten widths in GaN were within 11% on average, but their order was unreliable.", "cross_sections": "Missed badly. 30 of 44 got a value. The 16 that release under three times their relaxation energy were off by a median factor of 10, and by up to 10⁵. The other 14 were off by a median factor of about 6,000, and by up to 10¹⁰ or more, nearly all too low, as were all 7 at attractive centres.", "barriers": "Missed. The cross-sections' own had a value for only 11, which missed by 0.02 eV on average, or as much as their size. Of the 16 classical barriers on the curves, 8 were under 0.1 eV, and the rest were 0.12 to 2.3 eV. So a high barrier or a small cross-section here doesn't show that the real capture is slow."}, "known_error": "A random sample, of 69 levels of 25 defects, was repeated in HSE06 in a cell about twice as large, at one k-point. In gaps over 2 eV the levels moved by 0.3% of the gap on average, the relaxation energies by 1.5% of their mean and the barriers by 5% of theirs. In narrower gaps those were 1.3%, 7% and 27%, the last mostly in a few cases. Cross-sections typically moved under twofold, but at worst by over 10⁵ (in Ge). By the later, fuller set of those repeats, about one in nine distances between the minima, and one in seven Huang–Rhys factors, moved by 10% or more. Searching 26 crossings in all coordinates changed their barriers by about 20% of their mean, and lowered 5 by over 0.1 eV. In a small cell, VASP's HSE06 repeated 172 sums of the two relaxation energies to 0.3% of their mean in the wider gaps, and to 0.5% in the narrower. In one more it ended in another electronic state, and was 55% higher. A barrier that rests on an extended curve is rough. Searching 47 defects again, with three times the random moves, found a state that was over 0.1 eV lower at 5 of their 154 stable charges (3%), all in oxides.", "definitions": "Q is the mass-weighted distance along the straight line from the higher charge's minimum (x = 0) to the lower's (x = 1). A charge's relaxation energy is its energy at the other's structure above its own minimum. Its phonon energy is from the cell's curvature along Q about that minimum, and its Huang–Rhys factor counts the phonons in its relaxation. A barrier on the curves is the least classical energy at which the two states meet, with the carrier at its band's edge. Tunnelling or a crossing off the line can make a real activation energy far lower, and a repulsive centre's field adds to it. Marcus's is (released − λ)²/4λ, for the mean relaxation energy λ, where the two are within twofold. A capture is inverted if it releases more than the final charge's relaxation energy. Light's energies are vertical ones, between the level and that band's edge. They're given where they lie in the gap and both charges keep the carrier on the defect, and don't show that it glows. A width is at half height, for a Gaussian. It takes one vibration along the line for all those in the cell, and so is narrower than they would give wherever soft and stiff ones both take part. A cross-section is for direct capture by many phonons alone, into one final structure, and is the coefficient over √(3kT/m), with the density-of-states mass. It leaves out capture through excited or hydrogen-like states, other vibrations, Auger capture and light, so a real one can be far larger. The carrier is taken to be in its band, though many oxides trap holes by themselves. A host's atom between the sites, with an empty site beside it, has sometimes just swung aside by about 1 Å, with its bonds whole. A small v is a vacancy.", "notes_with_values_in_HSE06_unless_they_name_another_method": ["In this host HSE06 traps a hole with no defect, about 0.24 eV from its band's edge. So a defect binds one only by as much as its level is deeper than that.", "Some of these results are doubtful; see the notes after them."], "band_gap_eV": {"HSE06": 4.21, "DD-r²SCAN": 5.54, "HISS": 5.39, "r²SCAN": 3.02}, "level_above_valence_band_eV": {"HSE06": 0.91, "DD-r²SCAN": 1.73, "HISS": 1.57, "r²SCAN": 0.18}, "distance_between_the_minima_u½Å": {"HSE06": 2.81, "DD-r²SCAN": 2.88, "HISS": 2.93, "r²SCAN": 1.53}, "longest_move_of_an_atom_Å": {"HSE06": 0.21, "DD-r²SCAN": 0.21, "HISS": 0.21, "r²SCAN": 0.09}, "part_of_each_relaxation_energy_from_ions_beyond_the_cell_eV": 0.3, "states": [{"charge": 1, "net_spin_μB": 1, "structure_in_HSE06": "One Na lies on a 6-fold site of Ga, with 6 O at 2.10 to 2.59 Å. Of the host's other atoms, these have drawn together: O–O from 3.10 to 1.46 Å. Of the host's other atoms, these have drawn apart: O–Ga from 1.94 to 2.91 Å.", "relaxation_is_a_rough_one_from_an_extended_curve_in": "r²SCAN", "relaxation_energy_eV": {"HSE06": 1.0, "DD-r²SCAN": 1.29, "HISS": 1.38, "r²SCAN": 0.5}, "phonon_energy_meV": {"HSE06": 30, "DD-r²SCAN": 31, "HISS": 32, "r²SCAN": 28}, "Huang_Rhys_factor": {"HSE06": 27.0, "DD-r²SCAN": 36.0, "HISS": 38.0, "r²SCAN": 11.0}}, {"charge": 0, "net_spin_μB": 0, "structure_in_HSE06": "One Na lies on a 6-fold site of Ga, with 6 O at 2.11 to 2.61 Å. Of the host's other atoms, these have drawn together: O–O from 3.10 to 1.46 Å. Of the host's other atoms, these have drawn apart: O–Ga from 1.94 to 2.90 Å.", "relaxation_energy_eV": {"HSE06": 1.33, "DD-r²SCAN": 1.44, "HISS": 1.5, "r²SCAN": 0.64}, "phonon_energy_meV": {"HSE06": 35, "DD-r²SCAN": 36, "HISS": 37, "r²SCAN": 35}, "Huang_Rhys_factor": {"HSE06": 33.0, "DD-r²SCAN": 35.0, "HISS": 36.0, "r²SCAN": 13.0}}], "electron_capture": {"reaction": "Na_Ga(+1) + e⁻ → Na_Ga(0)", "centre": "attractive", "energy_released_eV": {"HSE06": 3.3, "DD-r²SCAN": 3.81, "HISS": 3.82, "r²SCAN": 2.84}, "Marcus's_barrier_eV": {"HSE06": 0.98, "DD-r²SCAN": 1.1, "HISS": 0.99, "r²SCAN": 2.28}, "emitted_light_eV": {"HSE06": 1.97, "DD-r²SCAN": 2.38, "HISS": 2.33, "r²SCAN": 2.2}, "its_width_at_0_K_eV": {"HSE06": 0.56, "DD-r²SCAN": 0.58, "HISS": 0.59, "r²SCAN": 0.46}, "absorbed_light_that_frees_the_carrier_eV": {"DD-r²SCAN": 5.11, "HISS": 5.2}, "doubts_on_the_cross_section": "The coupling along the line is very weak, as it is where symmetry forbids it, so other vibrations, or a band just past the edge, may carry the capture. An attractive centre often captures much faster through its hydrogen-like states.", "direct_multiphonon_cross_section_at_300_K_cm²": {"HSE06": "under 1e-24", "DD-r²SCAN": "under 1e-24", "HISS": "under 1e-24", "r²SCAN": "under 1e-24"}, "in_HSE06": {"coupling_eV_per_u½Å": 0.0008, "coupling_taken_at": "Na_Ga(+1)", "Sommerfeld_factor_at_300_K": 7.7}}, "hole_capture": {"reaction": "Na_Ga(0) + h⁺ → Na_Ga(+1)", "centre": "neutral", "energy_released_eV": {"HSE06": 0.91, "DD-r²SCAN": 1.73, "HISS": 1.57, "r²SCAN": 0.18}, "barrier_rests_on_an_extended_curve_in": "HSE06, DD-r²SCAN and HISS", "barrier_on_the_curves_eV": {"HSE06": 0.01, "DD-r²SCAN": 0.05, "HISS": 0.01, "r²SCAN": 0.06}, "Marcus's_barrier_eV": {"HSE06": 0.01, "DD-r²SCAN": 0.02, "HISS": 0.0, "r²SCAN": 0.07}, "emitted_light_eV": {"DD-r²SCAN": 0.43, "HISS": 0.19}, "absorbed_light_that_frees_the_carrier_eV": {"HSE06": 2.24, "DD-r²SCAN": 3.16, "HISS": 3.06, "r²SCAN": 0.82}, "doubts_on_the_cross_section": "A value over 1.1e-14 cm² passes what s-wave scattering allows at 300 K, so it only shows that the capture is very fast.", "direct_multiphonon_cross_section_at_300_K_cm²": {"HSE06": 2e-14, "DD-r²SCAN": 8.2e-15, "HISS": 2.1e-14, "r²SCAN": 1.5e-15}, "its_range_among_the_hybrids_in_decades": 0.4, "in_HSE06": {"coupling_eV_per_u½Å": 0.027, "coupling_taken_at": "Na_Ga(+1)", "Sommerfeld_factor_at_300_K": 1.0, "coefficient_at_300_K_cm³_per_s": 1.2e-07, "cross_section_cm²": {"150 K": 3.1e-14, "450 K": 1.4e-14}, "its_activation_energy_near_300_K_eV": -0.02}}, "agreement_between_methods": {"the_level_lies": {"in the gap's lower half": "HSE06, DD-r²SCAN, HISS and r²SCAN"}, "the_lower_barrier_on_the_curves_is": {"the hole's": "HSE06, DD-r²SCAN, HISS and r²SCAN"}, "the_electron's_capture_is": {"inverted": "HSE06, DD-r²SCAN, HISS and r²SCAN"}, "the_hole's_capture_is": {"not inverted": "HSE06 and r²SCAN", "inverted": "DD-r²SCAN and HISS"}, "range_of_λ_among_the_hybrids_as_percent_of_its_mean": 21}, "atoms_in_HSE06": {"orbital_that_takes_the_carrier": "By Löwdin's projections at x = 0.5 and one k-point, which can make like atoms differ, it has 74% on O4 (mostly p) and 7% on O9 (mostly p), and 2% on the half of the atoms that is furthest from the defect.", "bonds_and_near_distances_that_change_most_Å_from_+1_to_0": ["Ga1–O4 2.057 → 1.861", "O10–Ga1 2.012 → 2.188", "Ga2–O4 1.891 → 1.776", "O4–Na1 2.251 → 2.187", "Ga2–O8 1.825 → 1.881", "Ga3–O7 2.071 → 2.020"], "columns": "atom | place at x = 0, in Å from the defect's middle | move to x = 1, in Å | moments at x = 0 and 1, in μB | Bader charges likewise", "nearest_atoms": ["Na1 | 0.00 0.00 0.00 | -0.01 0.05 -0.03 | 0.01 0.00 | 0.87 0.86", "O1 | -2.07 0.06 -0.39 | -0.03 -0.02 0.03 | 0.01 0.00 | -1.34 -1.34", "O2 | 2.00 0.05 0.84 | -0.01 -0.01 0.02 | 0.00 0.00 | -1.36 -1.35", "O3 | -0.20 -1.65 1.49 | -0.01 0.01 -0.01 | 0.00 0.00 | -1.34 -1.34", "O4 | 0.39 1.81 -1.28 | 0.12 -0.01 0.06 | 0.83 0.00 | -0.78 -1.35", "O5 | -0.19 1.77 1.49 | 0.00 0.00 0.03 | 0.01 0.00 | -1.34 -1.34", "Ga1 | -0.09 3.19 0.17 | 0.04 -0.12 -0.14 | 0.01 0.00 | 2.06 2.05", "Ga2 | -0.21 1.61 -3.07 | 0.07 0.01 0.19 | 0.02 0.00 | 1.98 1.96", "O6 | -2.52 0.07 2.44 | -0.01 0.00 0.01 | 0.00 0.00 | -1.33 -1.34", "O7 | 1.84 3.16 0.71 | 0.02 0.02 0.04 | 0.01 0.00 | -1.34 -1.35", "O8 | 1.18 1.59 -4.25 | -0.01 0.01 0.03 | 0.00 0.00 | -1.34 -1.35", "O9 | 2.66 3.12 -2.32 | 0.10 0.05 -0.04 | 0.04 0.00 | -1.32 -1.34", "O10 | -0.26 4.70 1.49 | 0.01 0.00 -0.02 | 0.00 0.00 | -1.35 -1.34", "Ga3 | 1.68 4.64 2.15 | -0.02 -0.01 -0.01 | 0.00 0.00 | 2.05 2.05"]}, "curves_in_HSE06": {"columns": "x | Q in u½Å | the cell's energy in eV above its own minimum, of Na_Ga(+1) | of Na_Ga(0). Brackets mark a point that the curve leaves out, as one charge's electrons are changing their state there or before it, and a dash one that wasn't obtained.", "points": ["-1.74 | -4.90 | 2.616 | 6.584", "-1.29 | -3.62 | 1.406 | 4.757", "-0.84 | -2.37 | 0.601 | 3.214", "-0.41 | -1.15 | 0.141 | 1.957", "0.25 | 0.70 | 0.052 | 0.596", "0.75 | 2.11 | 0.446 | 0.070", "1.00 | 2.81 | (0.700) | 0.000", "1.36 | 3.81 | (1.020) | 0.154", "1.69 | 4.76 | – | 0.618", "2.03 | 5.70 | – | 1.419", "2.37 | 6.65 | – | 2.622"]}, "host_crystal": {"primitive_cell_Å": ["0.0000 3.0398 0.0000", "-1.3888 0.0000 5.6410", "6.1283 -1.5199 0.0022"], "supercell_matrix": [[-2, -2, -1], [-4, 1, 0], [1, -1, -2]], "nearest_image_Å": 12.6, "means_over_directions_in_r²SCAN": {"optical_permittivity": 3.78, "static_permittivity": 11.0, "mean_longitudinal_optical_phonon_meV": 80}, "masses_of_one_band_and_valley_in_HSE06": {"electron": {"density_of_states": 0.27, "harmonic_mean": 0.27}, "hole": {"density_of_states": 3.7, "harmonic_mean": 3.6}}}, "notes_on_the_results": {"notes_with_values_in_HSE06_unless_they_name_another_method": ["In r²SCAN the search's lowest Na_Ga(0) had a net spin of 2 μB, but that method's values here are at HSE06's spin.", "In HSE06 the carrier changes its orbital on the defect between the minima. The curves keep to one orbital, so barriers beyond that change are less sure."]}, "run_times": ["HSE06 relaxation and search for lower electronic states in our DFT code, 3 runs (170 atoms): 22 to 35 s each on one H100.", "HSE06 in our DFT code: both charges' relaxations, the points of both curves, and the searches for lower electronic states (170 atoms): 198 s on one H100.", "HSE06 relaxation of the perfect supercell, and band edges in the primitive cell, in our DFT code (170 atoms): 19 s on one H200.", "HSE06 electron–phonon couplings with the band edges in our DFT code (170 atoms): 179 s on one H100.", "DD-r²SCAN in our DFT code: both charges' relaxations, the points of both curves, and the searches for lower electronic states (170 atoms): 330 s on one H100.", "DD-r²SCAN relaxation of the perfect supercell, and band edges in the primitive cell, in our DFT code (170 atoms): 17 s on one H200.", "HISS in our DFT code: both charges' relaxations, the points of both curves, and the searches for lower electronic states (170 atoms): 273 s on one H100.", "HISS relaxation of the perfect supercell, and band edges in the primitive cell, in our DFT code (170 atoms): 51 s on one H200.", "r²SCAN in our DFT code: both charges' relaxations, the points of both curves, and the searches for lower electronic states (170 atoms): 950 s on 32 vCPUs (Intel Xeon).", "r²SCAN relaxation of the perfect supercell, and band edges in the primitive cell, in our DFT code (170 atoms): 20 s on 32 vCPUs (AMD EPYC)."]}